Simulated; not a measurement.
{"formula": "Cs4KCuO2S", "space_group": "P4/mmm", "property": "spin–orbit splittings at the band edges", "method": {"name": "r²SCAN with spin–orbit coupling", "program": "dft", "known_error": "In our tests on 11 semiconductors with no atom heavier than tellurium, r²SCAN's split-off energies were typically 5% under the measured ones (in Carrier and Wei, arXiv:cond-mat/0403409), while its gaps are usually too narrow, and its spin splittings have had only one test against measurement (Sakano et al., arXiv:1205.3005)."}, "notes": ["The bands, and so the gap, were made self-consistent with spin–orbit coupling, with no atom moved.", "The crystal has an inversion, which with time reversal keeps every level twofold, so no band's spins are split.", "The remaining notes are on the crystal's structure and ground state.", "r²SCAN binds monovalent Cu in oxides too weakly against divalent Cu and the metal, by about 0.1 eV for each Cu atom in our test against measurement. So it makes Cu₂O unstable against CuO and Cu, though the real one is stable.", "r²SCAN+rVV10 puts Cu's and Ag's filled d levels too high, so such a compound's gap is typically 0.6 to 1.1 eV too narrow, and can close."], "values": {"r²SCAN_gap_without_the_coupling_eV": 1.21, "r²SCAN_gap_with_the_coupling_eV": 1.19, "valence_top_at": "Z", "conduction_bottom_at": "Γ", "valence_spin_splitting_meV": 0, "valence_spin_splitting_coefficient_α_eV_Å": 0, "conduction_spin_splitting_meV": 0, "conduction_spin_splitting_coefficient_α_eV_Å": 0}, "structure": {"cell": {"a": 5.834, "c": 8.654}, "sites": [["Cs", "4i", 0, 0.5, 0.2525], ["K", "1a", 0, 0, 0], ["Cu", "1b", 0, 0, 0.5], ["O", "2g", 0, 0, 0.2941], ["S", "1c", 0.5, 0.5, 0]], "relaxed_in": "r²SCAN+rVV10", "starting_structure": "a calculated one from the Open Quantum Materials Database"}, "ground_state": {"method": "r²SCAN+rVV10", "program": "dft", "energy_above_hull_meV_per_atom": 48, "magnetic_order": "none"}, "notes_on_the_results": {"notes": ["Without the coupling, neither edge is a threefold level that lies clear of the other bands, so no split-off energy is given."]}, "run_times": {"this_property": ["r²SCAN single point, 2 runs (9 atoms): 5 s (36 k-points) and 13 s (150 k-points) on 4 vCPUs.", "r²SCAN single point with band energies, 4 runs (9 atoms, 36 k-points): from 6 s (bands at 9 k-points) to 12 s (bands at 20 k-points) on 4 vCPUs, summing to 35 s.", "r²SCAN+SOC single point with band energies (9 atoms, 36 k-points, with a search for the band edges over many further k-points): 21 s on 16 vCPUs (Intel Xeon).", "Together these used 9.1 vCPU-minutes."]}}